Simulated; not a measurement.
{"material": "amorphous Si₈₁Mg₁₉ oxynitride with 69% N", "nominal_atomic_percent": {"Mg": 8.1, "N": 39.58, "O": 17.78, "Si": 34.53}, "how_its_cells_were_made": "The learned potential PET-MAD-S 1.6 cooled 6 melts of about 100 atoms (starting temperature 3500 to 4100 K) at 77 to 91 K/ps, with its pressure corrected to DFT's, to 45% of their starting temperature, and then to 300 K in a few ps. VASP, in r²SCAN+rVV10 without spin, then relaxed each glass's atoms and volume at 0 K. Springs kept the hot anions from pairing. So fast a quench leaves more disorder than a real glass has, and the composition may really crystallise or unmix.", "cell": "Number 4 of 6. One cell's values scatter about the glass's.", "atoms_in_the_cell": {"Mg": 8, "N": 40, "O": 18, "Si": 35}, "structure": {"method": "A learned potential's quench, last relaxed in r²SCAN+rVV10 by our DFT code.", "cubic_cell_side_angstrom": 10.378, "positions_angstrom": {"Mg": [[1.11, 2.96, 6.01], [7.64, 5.24, 1.5], [9.4, 7.29, 3.88], [3.96, 8.74, 9.5], [2.53, 3.1, 3.48], [7.02, 8.09, 8.96], [0.28, 5.83, 1.92], [4.31, 5.8, 9.33]], "N": [[1.94, 6.02, 0.73], [5.66, 0.7, 7.41], [1.33, 3.54, 1.86], [8.76, 4.12, 8.45], [5.85, 9.73, 10.05], [6.03, 8.96, 2.44], [9.44, 2.89, 3.4], [3.85, 0.13, 1.19], [1.15, 4.01, 9.41], [2.27, 8.28, 2.27], [7.07, 3.9, 6.7], [3.25, 6.02, 3.27], [7.75, 1.07, 8.91], [7.36, 9.28, 7.01], [8.49, 1.67, 6.15], [7.46, 6.63, 7.53], [0.48, 5.76, 3.93], [3.21, 2.88, 7.72], [0.87, 9.25, 7.57], [4.12, 5.54, 7.29], [9.76, 7.93, 1.88], [8.33, 5.46, 3.67], [2.47, 4.37, 5.31], [5.95, 6.14, 2.58], [9.84, 4.05, 5.89], [1.13, 8.48, 10.21], [3.1, 0.08, 8.93], [5.65, 5.19, 4.8], [3.03, 0.43, 6.33], [3.85, 4.3, 0.2], [7.29, 7.29, 0.55], [6.84, 2.68, 4.08], [7.35, 7.78, 4.67], [4.6, 8.28, 7.4], [5.08, 1.96, 9.85], [4.69, 2.89, 5.84], [4.48, 3.47, 2.94], [2.11, 7.17, 5.91], [4.4, 7.3, 0.68], [9.45, 4.61, 0.84]], "O": [[9.65, 7.81, 5.93], [3.22, 0.07, 3.7], [5.55, 9.73, 5.06], [1.13, 10.36, 1.86], [1.5, 1.77, 4.56], [1.04, 9.52, 4.97], [9.01, 8.47, 9.41], [6.46, 3.56, 1.22], [8.35, 10.01, 0.88], [6.14, 4.7, 9.27], [2.69, 7.1, 8.68], [6.12, 1.18, 2.03], [2.34, 2.1, 10.25], [0.03, 6.26, 9.15], [1.05, 1.63, 7.77], [9.3, 2.02, 0.8], [7.91, 0.15, 3.98], [10.24, 0.33, 9.54]], "Si": [[6.1, 3.63, 5.34], [5.56, 10.2, 1.34], [9.63, 4.52, 4.29], [3.63, 4.14, 6.54], [5.56, 9.42, 6.66], [2.01, 0.19, 7.69], [3.44, 7.04, 7.09], [3.09, 6.88, 1.76], [5.92, 2.68, 2.62], [0.82, 8.76, 1.5], [1.42, 6.87, 9.72], [9.94, 4.68, 9.55], [7.27, 5.0, 8.0], [7.62, 0.65, 7.21], [8.68, 3.37, 6.84], [6.87, 6.15, 4.07], [0.09, 9.19, 9.09], [7.98, 7.75, 6.38], [2.05, 5.86, 4.62], [2.19, 4.2, 0.53], [8.57, 8.37, 0.72], [3.58, 1.07, 10.17], [8.29, 1.78, 4.31], [2.7, 9.94, 2.27], [8.87, 0.82, 10.24], [10.03, 3.15, 1.74], [1.89, 2.68, 8.77], [6.74, 9.32, 3.99], [4.18, 1.67, 6.87], [2.16, 0.36, 4.87], [5.89, 7.45, 1.51], [6.07, 0.77, 9.18], [4.7, 5.1, 3.34], [0.85, 8.35, 6.11], [5.33, 3.59, 10.33]]}}, "density": {"method": "The volume that VASP's r²SCAN+rVV10 gave after the learned potential's quench.", "known_error": "It was 4% from the measured density (root mean square) in 45 oxide glasses and dense films.", "g_per_cm3": 3.01}, "thermal_conductivity": {"method": "Calculated by the harmonic theory of Allen and Feldman, in r²SCAN+rVV10 without spin, by our plane-wave PAW DFT code. That relaxed the cell's atoms again at its volume, to 0.003 eV/Å, and found its force constants by perturbation theory, at 500 eV and Γ. They were interpolated to 4×4×4 wavevectors, with the long-ranged forces of the Born charges. A mode's diffusivity sums its couplings to the others by the heat flux, and we gave that sum's delta function a Gaussian's standard deviation of 1.7 meV, which is four spacings of the lower half of the modes. The modes have Bose–Einstein statistics, and the structure is frozen at every temperature. Anharmonicity, the long free paths of sound waves, any electrons' heat and a film's interfaces are left out.", "known_error": "It usually reads low, and it failed its check on films. For about 55 bulk oxide glasses at room temperature, it gave a median 0.8 of the measured value, and 0.65 to 1.1 for eight in ten. About a quarter of those were measured as diffusivities, which we multiplied by our own heat capacities. For 19 oxide and nitride films the median was 0.8 too, but that range was 0.5 to 1.6, and it predicted the changes between one laboratory's films no better than assuming none. In–Zn and In–Ga–Zn oxides read 0.45 to 0.75, and no oxide of Hf or Zr could be checked. Other temperatures are nearly unchecked, and the cold values can be much lower still, as Si₃N₄'s was at 100 K.", "cautions": ["Some of these results are doubtful; see the notes after them."], "at_300_k_w_per_m_k": 1.34, "along_x_y_and_z_at_300_k_w_per_m_k": [1.29, 1.4, 1.32], "by_temperature_w_per_m_k": {"100 K": 0.498, "150 K": 0.802, "200 K": 1.04, "250 K": 1.21, "300 K": 1.34, "400 K": 1.51, "500 K": 1.62, "600 K": 1.69}, "notes_on_the_results": {"cautions": ["In this cell, halving or doubling the Gaussian changes the value at 100 K by 17%."]}}, "dielectric_response": {"method": "Perturbation theory in r²SCAN+rVV10 by our DFT code, on a shifted 2×2×2 mesh, with the ions' part from the harmonic modes at Γ. One soft mode can dominate that part in a cell.", "known_error": "These weren't themselves checked against measurements. In 356 oxide cells both constants were a median 2% above those of a method in VASP, whose static constant erred by about 25% against measured oxides. That one was 1.6 to 1.8 times too high for five of nine films with much La or Zr, and only 0.4 to 0.6 of the four highest measured constants, those of Nb₂O₅, SrTa₂O₆, LaLuO₃ and a bismuth borate.", "electronic_dielectric_constant": 3.63, "static_dielectric_constant": 7.98, "mean_born_charges_e": {"Mg": 2.04, "N": -2.36, "O": -1.97, "Si": 3.25}}, "run_times": ["r²SCAN+rVV10 relaxation, perturbation theory with a field and Allen–Feldman sums in our DFT code (101 atoms): 349 s on 16 vCPUs (AMD EPYC)."]}